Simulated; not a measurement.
{"property": "how strain changes a point defect's energies", "host": "C54 TiSi2", "formula": "TiSi2", "defect": "Ga on a site of Si", "symbol": "Ga_Si", "method": "Plane-wave PAW DFT, in a supercell of 96 sites with 4×4×4 k-points, Methfessel–Paxton smearing of 0.2 eV and the defect's own symmetry, at 0 K and without vibrations, dispersion or spin–orbit coupling. It started on that site and was rattled and relaxed, and no other site was searched. PBEsol relaxed the atoms to 0.005 eV/Å without strain, and to 0.01 at each strain of the series. r²SCAN and RPBE each moved the atoms again, without strain. Each method has its own lattice and elastic constants, and its cutoff's middle is 390 eV in PBEsol, 450 eV in r²SCAN and 390 eV in RPBE. Each relaxed cell was searched for lower electronic states of that symmetry. A strained one starts from the unstrained structure and magnetic order, so another form may come lower under strain. Dipoles come from the stress less the perfect supercell's, averaged over the defect's own symmetry.", "known_error": "On about 4×4×4 k-points the main method (PBEsol, or RPBE in Fe, Co and Ni) missed 63 measured volumes of solutes and vacancies in elemental metals by just over 25% of their mean size on average, with every clear sign right, which narrowly fails a mark that was set beforehand. It was worst in iron and for both vacancies that were checked, whose contractions came out about twice the measured ones. No compound was checked. The series' departures from straight lines depend on the k-mesh, and are unsure.", "definitions": "Strain and stress are positive in tension. The conventional cell's a lies along x and its b in the plane of x and y, and tensors are listed as xx, yy, zz, yz, xz and xy. The elastic dipole is minus the formation energy's slope in the strain, with the atoms' chemical potentials fixed. The relaxation volume is that energy's slope in the pressure, where 1 Å³ is 6.24 meV/GPa. It's the crystal's change of volume at a fixed number of sites. An atom's listed neighbours are only its nearest, and may leave out bonds that are over about a tenth longer. Under biaxial strain the crystal is a film on the named plane with a free face, and under uniaxial stress a bar along the named direction with free sides, both by linear elasticity.", "notes": ["In this host the slopes under biaxial strain or uniaxial stress may depend on the k-mesh. In three of eight repeats on a finer k-mesh in non-cubic metals, a single defect's slope under biaxial strain or uniaxial stress moved by 12 to 17%, while its volume held."], "host_crystal": {"space_group": "Fddd", "a_b_c_Å": {"PBEsol": [4.761, 8.179, 8.499], "r²SCAN": [4.779, 8.228, 8.52], "RPBE": [4.836, 8.321, 8.611]}, "volume_per_atom_Å3": {"PBEsol": 13.79, "r²SCAN": 13.96, "RPBE": 14.44}, "bulk_modulus_GPa": {"PBEsol": 151, "r²SCAN": 147, "RPBE": 133}, "elastic_constants_in_PBEsol_GPa": {"C11": 336, "C12": 31, "C13": 87, "C22": 338, "C23": 27, "C33": 428, "C44": 76, "C55": 111, "C66": 124}}, "structure_in_PBEsol": {"point_group_within_0.04_Å": "2", "in_words": "One Ga has 2 Si at 2.55 Å, 2 Ti at 2.58 Å, 3 Si at 2.72 to 2.74 Å and 3 Ti at 2.77 to 2.78 Å, and lies on a site of Si, which in the perfect crystal has 10 neighbours at a mean 2.65 Å.", "nearest_atoms_Å": ["Ga 0.00 0.00 0.00", "Si -1.20 0.66 -2.15", "Si 1.20 0.66 2.15", "Ti -1.21 -0.69 2.17", "Ti 1.21 -0.69 -2.17", "Si 0.00 2.72 0.00", "Si -2.37 -1.38 0.01", "Si 2.37 -1.38 -0.01", "Ti -2.41 1.38 0.00", "Ti 2.41 1.38 0.00", "Ti 0.00 -2.78 0.00"]}, "Bader_charges_and_volumes_in_PBEsol": "Ga -0.28 e and 14.6 Å³; the perfect host's Si -0.54 e and 15.6 Å³; the perfect host's Ti +1.08 e and 10.2 Å³", "elastic_dipole_eV": {"PBEsol": [3.2, 2.5, 4.2, 0.0, -0.1, 0.0], "r²SCAN": [3.3, 2.6, 4.5, 0.0, -0.1, 0.0], "RPBE": [3.5, 2.6, 4.5, 0.0, -0.1, 0.0]}, "relaxation_volume_Å3": {"PBEsol": 3.4, "r²SCAN": 3.6, "RPBE": 4.1}, "slopes_of_the_formation_energy": {"meV_per_%_of_biaxial_strain": {"(0 0 1)": {"PBEsol": -46, "r²SCAN": -48, "RPBE": -49}}, "meV_per_%_of_strain_under_uniaxial_stress": {"[1 0 0]": {"PBEsol": -22, "r²SCAN": -23, "RPBE": -24}}}, "agreement_of_the_methods": "Each of the defect's volumes and slopes has 3 methods. Of the 3 that aren't close to zero, they agree on every sign, and their range is a median 8% of the largest size.", "series_in_PBEsol": {"hydrostatic_pressure": {"volume_change_%": [-1.5, 0.0, 1.5], "pressure_GPa": [2.35, 0.0, -2.19], "defect": {"change_in_formation_energy_meV": [48, 0, -47], "mean_distance_from_Ga_to_its_5_nearest_Si_Å": [2.645, 2.658, 2.671]}}, "biaxial_strain_on_(0 0 1)": {"strain_%": [-2.0, -1.0, 0.0, 1.0, 2.0], "stress_GPa": [-7.89, -3.73, 0.0, 3.33, 6.28], "volume_change_per_unit_strain": 1.73, "defect": {"change_in_formation_energy_meV": [99, 48, 0, -45, -90], "mean_distance_from_Ga_to_its_5_nearest_Si_Å": [2.623, 2.641, 2.658, 2.676, 2.693]}}, "uniaxial_stress_along_[1 0 0]": {"strain_%": [-1.0, 0.0, 1.0], "stress_GPa": [-3.27, 0.0, 3.06], "volume_change_per_unit_strain": 0.73, "defect": {"change_in_formation_energy_meV": [22, 0, -22], "mean_distance_from_Ga_to_its_5_nearest_Si_Å": [2.65, 2.658, 2.667]}}}, "run_times": ["PBEsol relaxation, in the DFT code (96 atoms): 22 s on 32 vCPUs (AMD EPYC).", "PBEsol relaxation and search for lower states of the perfect supercell, in the DFT code (96 atoms): 91 s on 32 vCPUs (AMD EPYC).", "PBEsol relaxation and search for lower states, in the DFT code (96 atoms): 148 s on 32 vCPUs (AMD EPYC).", "PBEsol relaxations and searches for lower states under strain of the perfect supercell, in the DFT code, 3 runs (96 atoms): 197 to 378 s each on 32 vCPUs (AMD EPYC).", "PBEsol relaxations and searches for lower states under strain, in the DFT code, 3 runs (96 atoms): 396 to 822 s each on 32 vCPUs (AMD EPYC).", "r²SCAN relaxation and search for lower states of the perfect supercell, in the DFT code (96 atoms): 160 s on 32 vCPUs (AMD EPYC).", "r²SCAN relaxation and search for lower states, in the DFT code (96 atoms): 320 s on 32 vCPUs (AMD EPYC).", "RPBE relaxation and search for lower states of the perfect supercell, in the DFT code (96 atoms): 89 s on 32 vCPUs (AMD EPYC).", "RPBE relaxation and search for lower states, in the DFT code (96 atoms): 242 s on 32 vCPUs (AMD EPYC)."]}